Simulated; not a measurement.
{"series": "Knocking N, kicked with any ligands of its own, off bare TiN(100), along the normal, after a modification (12 in the cell, or 16.8 per nm²)", "what_changes": "the modifier, and with it the site", "about": "These values are gathered from the members' own records, and the series may have further members that aren't given here. A pair of members is compared in the methods that have both. The methods disagree on it if two put it in opposite orders, each by more than any stated margin, and it's otherwise too close to tell if one is within that margin. Signs are counted likewise. A percentage is null where the mean size is within the margin. Agreement between methods doesn't show that they're right.", "quantities": [{"quantity": "the frozen removal energy, in eV", "methods_and_checks": ["In VASP, on few k-points. The energy to take the kicked atoms far away with every atom frozen, theirs and the slab's, as single points on the r²SCAN structure. The slab and the free atoms are each neutral, and each the lowest that a few starting spins led to. The other methods start from r²SCAN's electronic states, and only rVV10 has long-range dispersion. Nothing relaxes, so it's more than a desorption energy. It can't be measured."], "members": [{"member": "added H: NH₃ from atom 50, with 1 bond to Ti", "note": "Its own record lists doubts.", "r²SCAN": 1.53, "r²SCAN+rVV10": 1.7, "PBEsol": 1.57, "RPBE": 1.01}, {"member": "added O: N from atom 45, with 1 bond to N", "note": "Its own record lists doubts.", "r²SCAN": 9.32, "r²SCAN+rVV10": 9.37, "PBEsol": 10.5, "RPBE": 9.71}], "agreement": {"margin": 0.1, "all methods": {"on_each_member's_sign": {"agree": 2, "disagree": 0}, "on_each_pair's_order": {"agree": 1, "disagree": 0}}, "r²SCAN+rVV10 against r²SCAN": {"on_each_member's_sign": {"agree": 2, "disagree": 0}, "on_each_pair's_order": {"agree": 1, "disagree": 0}, "mean_difference": 0.11, "mean_absolute_difference_as_percent_of_the_mean_size": 2.0, "mean_absolute_difference_in_changes_between_members_as_percent_of_their_mean_size": 1.5}, "PBEsol against r²SCAN": {"on_each_member's_sign": {"agree": 2, "disagree": 0}, "on_each_pair's_order": {"agree": 1, "disagree": 0}, "mean_difference": 0.61, "mean_absolute_difference_as_percent_of_the_mean_size": 11.2, "mean_absolute_difference_in_changes_between_members_as_percent_of_their_mean_size": 14.6}, "RPBE against r²SCAN": {"on_each_member's_sign": {"agree": 2, "disagree": 0}, "on_each_pair's_order": {"agree": 1, "disagree": 0}, "mean_difference": -0.065, "mean_absolute_difference_as_percent_of_the_mean_size": 8.4, "mean_absolute_difference_in_changes_between_members_as_percent_of_their_mean_size": 11.7}}}]}